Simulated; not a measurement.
{"formula": "YSb3Se6", "space_group": "P2_1/m", "property": "electric field gradients and quadrupole couplings", "method": {"name": "r²SCAN+rVV10", "program": "dft", "known_error": "In our tests on 74 crystals, 83 quadrupole couplings of various elements lay typically 10% from the measured ones, and within 25% four times in five, though small ones can be far off."}, "notes": ["The gradients are for atoms at rest. Vzz is the tensor's principal value of largest size. A coupling is the size of eQVzz/h, for the isotope's tabulated quadrupole moment Q (Stone, IAEA, INDC(NDS)-0833, 2021). A site's number counts its element's sites in the structure's order.", "Spin–orbit coupling is left out, which can move the gradients at and beside Sb. In our tests it moved some heavy elements' by next to nothing, and Bi's in Bi₂Se₃ by over half.", "The remaining notes are on the crystal's structure and ground state.", "Without spin–orbit coupling, a narrow gap in r²SCAN+rVV10 of a compound of Sb, Te, Hg or Tl can be too wide as well as too narrow."], "caution": "Some of these results are doubtful; see the notes after them.", "values": {"sites": {"Y": {"Vzz_1e21_V_per_m2": 1.27, "asymmetry": 0.8}, "Sb1": {"Vzz_1e21_V_per_m2": -13.7, "asymmetry": 0.39, "Vzz_axis": "at 59° to its shortest bond (to Se)", "isotope": "121Sb", "quadrupole_coupling_size_MHz": 180, "highest_NQR_line_MHz": 52.5}, "Sb2": {"Vzz_1e21_V_per_m2": -18.9, "asymmetry": 0.19, "Vzz_axis": "at 38° to its shortest bond (to Se)", "isotope": "121Sb", "quadrupole_coupling_size_MHz": 249, "highest_NQR_line_MHz": 74.1}, "Sb3": {"Vzz_1e21_V_per_m2": -19.4, "asymmetry": 0.12, "Vzz_axis": "at 12° to its shortest bond (to Se)", "isotope": "121Sb", "quadrupole_coupling_size_MHz": 255, "highest_NQR_line_MHz": 76.2}, "Se1": {"Vzz_1e21_V_per_m2": 9.28, "asymmetry": 0.73}, "Se2": {"Vzz_1e21_V_per_m2": -31.0, "asymmetry": 0.26}, "Se3": {"Vzz_1e21_V_per_m2": -29.4, "asymmetry": 0.24}, "Se4": {"Vzz_1e21_V_per_m2": 23.5, "asymmetry": 0.42}, "Se5": {"Vzz_1e21_V_per_m2": 25.6, "asymmetry": 0.39}, "Se6": {"Vzz_1e21_V_per_m2": -10.1, "asymmetry": 0.92}}}, "structure": {"cell": {"a": 11.84, "b": 3.966, "c": 12.062, "beta": 101.63}, "sites": [["Y", "2e", 0.185, 0.25, 0.0266], ["Sb", "2e", 0.3383, 0.25, 0.4181], ["Sb", "2e", 0.5887, 0.25, 0.1595], ["Sb", "2e", 0.9723, 0.25, 0.7025], ["Se", "2e", 0.1207, 0.25, 0.452], ["Se", "2e", 0.2583, 0.25, 0.7934], ["Se", "2e", 0.6133, 0.25, 0.432], ["Se", "2e", 0.622, 0.25, 0.9529], ["Se", "2e", 0.7849, 0.25, 0.7837], ["Se", "2e", 0.9623, 0.25, 0.1083]], "relaxed_in": "r²SCAN+rVV10", "starting_structure": "a calculated one from the Alexandria database"}, "ground_state": {"method": "r²SCAN+rVV10", "program": "dft", "energy_above_hull_meV_per_atom": 12, "magnetic_order": "none"}, "notes_on_the_results": {"notes": ["By Löwdin's projections, Sb1's p orbital along the axis of Vzz holds 0.91 electrons, and the two across it 0.79 each on average; Sb2's p orbital along the axis of Vzz holds 0.96 electrons, and the two across it 0.79 each on average; Sb3's p orbital along the axis of Vzz holds 0.91 electrons, and the two across it 0.78 each on average. These counts move charge from anions to cations, so they compare only between sites with like neighbours, and to about 0.03 electron. In our tests an imbalance of under 0.2 electron followed the gradient poorly.", "Where the asymmetry is near 1, Vzz's sign and axis say little."]}, "run_times": {"this_property": ["r²SCAN+rVV10 single point with electric field gradients (20 atoms, 72 k-points): 19 s on 16 vCPUs (AMD EPYC).", "r²SCAN+rVV10 single point (20 atoms, 72 k-points): 34 s on 16 vCPUs (AMD EPYC).", "Together these used 14 vCPU-minutes."]}}